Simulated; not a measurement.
{"series": "Responses to fields and strains: ZrO2 with n Ca on cation sites and n anion vacancies, in a cell of 32 formula units, as a (001) film at +2% strain", "what_changes": "the number n", "about": "These values are gathered from the members' own records, and the series may have further members that aren't given here. A pair of members is compared in the methods that have both. The methods disagree on it if two put it in opposite orders, each by more than any stated margin, and it's otherwise too close to tell if one is within that margin. Signs are counted likewise. A percentage is null where the mean size is within the margin. Agreement between methods doesn't show that they're right.", "quantities": [{"quantity": "the polar phase's static permittivity normal to the film", "methods_and_checks": ["DFT, for one domain at 0 K, from structures that the learned potential PET-MAD proposed. Each functional has its own relaxations. Against measurements, the static permittivity of stress-free cells in r²SCAN+rVV10 had errors of −31 to +145% (8 values) in HfO2 and its alloys and −11 to +27% (6 values) in ZrO2 and its alloys."], "members": [{"member": "n = 0 (Zr32O64)", "r²SCAN+rVV10": 28.6, "r²SCAN": 29.8, "PBEsol": 29.5, "LDA": 27.0}, {"member": "n = 1 (Zr31CaO63)", "r²SCAN+rVV10": 29.6, "r²SCAN": 31.0, "PBEsol": 30.5, "LDA": 27.9}, {"member": "n = 2 (Zr30Ca2O62)", "note": "In every method the polar cell lies 41 to 44% of the way from the pure phase to the tetragonal phase, so its piezoelectric constants can be far from an undistorted one's. The polar phase's ions don't respond linearly to fields of ±1 MV/cm in r²SCAN+rVV10, so its linear values may hold only for much smaller ones.", "r²SCAN+rVV10": 84.0, "r²SCAN": 89.1, "PBEsol": 56.8}], "agreement": {"margin": 0.6, "all methods": {"on_each_member's_sign": {"agree": 3, "disagree": 0}, "on_each_pair's_order": {"agree": 3, "disagree": 0}}, "r²SCAN against r²SCAN+rVV10": {"on_each_member's_sign": {"agree": 3, "disagree": 0}, "on_each_pair's_order": {"agree": 3, "disagree": 0}, "mean_difference": 2.57, "mean_absolute_difference_as_percent_of_the_mean_size": 5.4, "mean_absolute_difference_in_changes_between_members_as_percent_of_their_mean_size": 7.0}, "PBEsol against r²SCAN+rVV10": {"on_each_member's_sign": {"agree": 3, "disagree": 0}, "on_each_pair's_order": {"agree": 3, "disagree": 0}, "mean_difference": -8.47, "mean_absolute_difference_as_percent_of_the_mean_size": 20.4, "mean_absolute_difference_in_changes_between_members_as_percent_of_their_mean_size": 50.7}, "LDA against r²SCAN+rVV10": {"on_each_member's_sign": {"agree": 2, "disagree": 0}, "on_each_pair's_order": {"agree": 1, "disagree": 0}, "mean_difference": -1.65, "mean_absolute_difference_as_percent_of_the_mean_size": 5.7, "mean_absolute_difference_in_changes_between_members_as_percent_of_their_mean_size": 10.0}}}, {"quantity": "the polar phase's e33, in C/m²", "methods_and_checks": ["DFT, for one domain at 0 K, from structures that the learned potential PET-MAD proposed. Each functional has its own relaxations. Signs are for an axis along the polarisation, as counted from the fluorite structure. This quantity wasn't checked against measurements in HfO2 or ZrO2."], "members": [{"member": "n = 0 (Zr32O64)", "r²SCAN+rVV10": -2.28, "r²SCAN": -2.16, "PBEsol": -2.19, "LDA": -2.35}, {"member": "n = 1 (Zr31CaO63)", "r²SCAN+rVV10": -2.09, "r²SCAN": -1.97, "PBEsol": -2.0, "LDA": -2.15}, {"member": "n = 2 (Zr30Ca2O62)", "note": "In every method the polar cell lies 41 to 44% of the way from the pure phase to the tetragonal phase, so its piezoelectric constants can be far from an undistorted one's. The polar phase's ions don't respond linearly to fields of ±1 MV/cm in r²SCAN+rVV10, so its linear values may hold only for much smaller ones.", "r²SCAN": -2.5, "PBEsol": -1.38}]}, {"quantity": "the polar phase's d33 with its plane clamped, in pm/V", "methods_and_checks": ["DFT, for one domain at 0 K, from structures that the learned potential PET-MAD proposed. Each functional has its own relaxations. Signs are for an axis along the polarisation, as counted from the fluorite structure. This quantity wasn't checked against measurements in HfO2 or ZrO2."], "members": [{"member": "n = 0 (Zr32O64)", "r²SCAN+rVV10": -6.64, "r²SCAN": -6.19, "PBEsol": -6.59, "LDA": -6.95}, {"member": "n = 1 (Zr31CaO63)", "r²SCAN+rVV10": -6.21, "r²SCAN": -5.9, "PBEsol": -6.16, "LDA": -6.42}, {"member": "n = 2 (Zr30Ca2O62)", "note": "In every method the polar cell lies 41 to 44% of the way from the pure phase to the tetragonal phase, so its piezoelectric constants can be far from an undistorted one's. The polar phase's ions don't respond linearly to fields of ±1 MV/cm in r²SCAN+rVV10, so its linear values may hold only for much smaller ones.", "r²SCAN": -8.52, "PBEsol": -4.37}]}, {"quantity": "the tetragonal phase's static permittivity normal to the film, with its fourfold axis in the film's plane", "methods_and_checks": ["DFT, for one domain at 0 K, from structures that the learned potential PET-MAD proposed. Each functional has its own relaxations. Against measurements, the static permittivity of stress-free cells in r²SCAN+rVV10 had errors of −31 to +145% (8 values) in HfO2 and its alloys and −11 to +27% (6 values) in ZrO2 and its alloys."], "members": [{"member": "n = 0 (Zr32O64)", "note": "In every method the tetragonal cell has distorted with the cell's own period, and only 0% of the Hf and Zr that could have eight bonds keep them. That can halve its permittivity.", "r²SCAN+rVV10": 20.3, "r²SCAN": 20.7, "LDA": 19.7}, {"member": "n = 2 (Zr30Ca2O62)", "note": "In every method the tetragonal cell has distorted with the cell's own period, and only 31 to 36% of the Hf and Zr that could have eight bonds keep them. That can halve its permittivity.", "r²SCAN": 35.5, "PBEsol": 34.8}]}, {"quantity": "the monoclinic phase's static permittivity normal to the film, with its long axis (when stress-free) in the film's plane and its twofold axis in the film's plane", "methods_and_checks": ["DFT, for one domain at 0 K, from structures that the learned potential PET-MAD proposed. Each functional has its own relaxations. Against measurements, the static permittivity of stress-free cells in r²SCAN+rVV10 had errors of −31 to +145% (8 values) in HfO2 and its alloys and −11 to +27% (6 values) in ZrO2 and its alloys."], "members": [{"member": "n = 0 (Zr32O64)", "r²SCAN+rVV10": 22.2, "r²SCAN": 22.6, "PBEsol": 23.3, "LDA": 22.0}, {"member": "n = 1 (Zr31CaO63)", "r²SCAN+rVV10": 21.7, "r²SCAN": 22.2, "PBEsol": 22.8, "LDA": 21.4}, {"member": "n = 2 (Zr30Ca2O62)", "r²SCAN+rVV10": 21.2, "r²SCAN": 21.7, "PBEsol": 22.2}], "agreement": {"margin": 0.2, "all methods": {"on_each_member's_sign": {"agree": 3, "disagree": 0}, "on_each_pair's_order": {"agree": 3, "disagree": 0}}, "r²SCAN against r²SCAN+rVV10": {"on_each_member's_sign": {"agree": 3, "disagree": 0}, "on_each_pair's_order": {"agree": 3, "disagree": 0}, "mean_difference": 0.467, "mean_absolute_difference_as_percent_of_the_mean_size": 2.2, "mean_absolute_difference_in_changes_between_members_as_percent_of_their_mean_size": 10.0}, "PBEsol against r²SCAN+rVV10": {"on_each_member's_sign": {"agree": 3, "disagree": 0}, "on_each_pair's_order": {"agree": 3, "disagree": 0}, "mean_difference": 1.07, "mean_absolute_difference_as_percent_of_the_mean_size": 4.9, "mean_absolute_difference_in_changes_between_members_as_percent_of_their_mean_size": 10.0}, "LDA against r²SCAN+rVV10": {"on_each_member's_sign": {"agree": 2, "disagree": 0}, "on_each_pair's_order": {"agree": 1, "disagree": 0}, "mean_difference": -0.25, "mean_absolute_difference_as_percent_of_the_mean_size": 1.1, "mean_absolute_difference_in_changes_between_members_as_percent_of_their_mean_size": 20.0}}}]}